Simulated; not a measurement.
{"formula": "BN", "space_group": "P6_3/mmc", "property": "point defect", "of": {"defect": "O on N's site"}, "method": {"name": "DD-RSH-CAM supercell at one k-point, with the atoms held where r²SCAN+rVV10 left them after a search in PBEsol, and corrected for its size", "program": "VASP 6.6.1, with our DFT code for the band gap and the permittivities, and pydefect 0.10.1 for the correction", "known_error": "Seventeen donors' levels were 0.19 eV from measured ones on average, but the six deeper than 0.1 eV were 0.4 off and the worst 1.7."}, "notes": ["Charges from +1 to −1 were calculated, in a supercell of 96 atoms whose images lie 10.0 Å apart. There, at one mean-value k-point, away from Γ, VASP relaxed eight defect structures with PBEsol, and then, with r²SCAN+rVV10, the best at each charge that the defect held. A relaxation stops, often at its first step in the second functional, once it is predicted to gain under 4 meV more in the first or 8 meV in the second, and that gain is counted. One that runs out of steps may have up to 50 meV left. The size correction (after Kumagai and Oba) uses a static permittivity of 3.0 to 6.3 by axis.", "VASP then ran DD-RSH-CAM on four of the defect's structures and on the perfect cell, with the atoms held. Those are the states that were stable in r²SCAN or might become so, and the hybrid hasn't tested any other charge. The valence-band top is the perfect cell's highest level, moved by r²SCAN's step from its k-point to the true top, and the gap of 6.1 eV is DD-RSH-CAM's by our DFT code. DD-RSH-CAM's share of exact exchange falls from 100% at short range to 26% at long range, which is the inverse of the crystal's electronic permittivity, and is half way between at 0.3 Å.", "Only the nearest neighbours are listed, so longer bonds may be left out.", "The remaining notes are on the crystal's structure and ground state.", "A crystal with this formula and space group has been made, but this one began from another, predicted structure, and needn't have the same arrangement of atoms.", "The gap in r²SCAN+rVV10 is typically 20 to 30% too narrow, by our tests."], "caution": "Some of these results are doubtful; see the notes after them.", "values": {"host_band_gap_eV": 6.09, "stable_charges": [1, 0], "further_charges_may_be_stable": true, "transition_levels": [{"charges": "+1/0", "above_valence_band_eV": 5.14, "below_conduction_band_eV": 0.95}]}, "measured": ["Measured on BN (hexagonal, P63/mmc): defect level below the conduction band 0.56 eV (for O, donor, O on N site, temperature-dependent resistivity).", "Measured on BN (h-BN, P63/mmc): defect level below the conduction band 0.6 eV (for O, donor, O on N site)."], "structure": {"cell": {"a": 2.5, "c": 6.587}, "sites": [["B", "2b", 0, 0, 0.25], ["N", "2c", "1/3", "2/3", 0.25]], "relaxed_in": "r²SCAN+rVV10", "starting_structure": "a calculated one from the Alexandria database"}, "ground_state": {"method": "r²SCAN+rVV10", "program": "our DFT code", "energy_above_hull_meV_per_atom": 0, "magnetic_order": "none"}, "notes_on_the_results": {"notes": ["The perfect crystal gains by a distortion that a defect or a carrier set off in another calculation, so it is probably unstable at 0 K, and these numbers are for the undistorted form.", "As the Fermi level rises through the gap, the defect's charge goes from +1 to 0. (+1/0) lies 5.14 eV above the valence-band top and 0.95 eV below the conduction-band bottom. No negative state was found to be stable in the gap (but no starting structure put a second electron into the first one's distortion).", "Counting from the valence-band top, the study from r²SCAN+rVV10's energies, in HSE06's gap of 4.9 eV, has (+1/0) at 3.96 eV. That puts (+1/0) 0.91 eV below HSE06's conduction-band bottom. That study's energy at a charge of 0 isn't plain r²SCAN's, whose self-interaction tends to spread a carrier. The trapped electron's energy is taken from its orbital, as calculated in the same structure without that carrier. Not all of that study's levels are settled.", "At a charge of +1, it has 3 B at 1.48 Å, where N had 3 B at 1.44 Å. At a charge of 0, with one unpaired electron and 59% of the atoms' spin on two B, it has 3 B at 1.46 to 1.59 Å, where N had 3 B at 1.44 Å.", "With self-interaction taken out, the study in r²SCAN traps an electron 0.91 eV from the conduction-band bottom, at a charge of 0. Methods can differ by half an eV or more on such a carrier, even on one structure."]}, "run_times": {"this_property": ["Our DFT code, r²SCAN DFPT permittivity and Born charges with their ground state (4 atoms, 324 k-points, further k-points of its own for the field's response): 8 s on 4 vCPUs (AMD EPYC).", "Our DFT code, RPA@r²SCAN dielectric matrix at one q-point with its ground state (4 atoms, 32 k-points, 320 empty bands, 150 eV screening cutoff): 3 s on 4 vCPUs (AMD EPYC).", "Our DFT code, DD-RSH-CAM single point (4 atoms, 192 k-points): 5 s on 16 vCPUs (AMD EPYC).", "Our DFT code, DD-RSH-CAM's screened stand-in single point with band energies (4 atoms, 192 k-points, bands at 5 k-points): 13 s on 16 vCPUs (AMD EPYC).", "Our DFT code, r²SCAN single point, 2 runs (4 atoms): 3 s (324 k-points) and 4 s (1,350 k-points) on 4 vCPUs (AMD EPYC).", "Our DFT code, r²SCAN single point with band energies, 4 runs (4 atoms, 324 k-points): from 3 s (bands at 15 k-points) to 5 s (bands at 158 k-points) on 4 vCPUs (AMD EPYC), summing to 15 s.", "Our DFT code, HSE06 single point with band energies (4 atoms, 192 k-points, bands at 5 k-points): 9 s on 16 vCPUs (AMD EPYC).", "Our DFT code, r²SCAN single point with band energies (4 atoms, 720 k-points, bands at 4 k-points): 4 s on 4 vCPUs (AMD EPYC).", "Our DFT code, r²SCAN DFPT Γ-point phonons, permittivity and Born charges with their ground state (4 atoms, 324 k-points, further k-points of its own for the field's response): 11 s on 4 vCPUs (AMD EPYC).", "pydefect, finite-size charge corrections, 12 runs: 3 to 6 s each on 4 vCPUs (AMD EPYC), summing to 43 s.", "Its runs, timed or not, include those on the perfect crystal, and the semilocal search for the defect's structures."]}}